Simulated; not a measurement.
{"formula": "K2Mn(OH)6", "space_group": "R-3", "property": "band gap", "method": {"name": "HSE06, without phonons or spin–orbit coupling", "program": "dft", "known_error": "In our tests on 44 magnetic insulators of 3d metals, HSE06 missed the measured gap, mostly an edge of absorption, by 0.7 eV on average, and was usually too wide."}, "notes": ["Whether the gap is direct is judged in the zone of the magnetic cell, which is twice as large as the crystal's primitive cell and folds its bands.", "Excitations within a partly filled d shell can absorb light far below this gap.", "The remaining notes are on the crystal's structure and ground state.", "r²SCAN+U can choose the wrong magnetic order, or give one to a crystal that really has none."], "values": {"band_gap_eV": 4.61, "gap_type": "indirect", "least_direct_gap_eV": 4.67, "sizes_of_the_largest_moments_within_atomic_spheres_μB": {"Mn": 2.69}}, "structure": {"cell": {"a": 6.353, "c": 12.38}, "sites": [["K", "6c", 0, 0, 0.2885], ["Mn", "3a", 0, 0, 0], ["O", "18f", 0.0556, 0.4699, 0.7554], ["H", "18f", 0.0229, 0.5784, 0.7988]], "relaxed_in": "r²SCAN+U (U = 1.7 eV on Mn)", "starting_structure": "a calculated one from the Open Quantum Materials Database"}, "ground_state": {"method": "r²SCAN+U", "program": "dft", "energy_above_hull_meV_per_atom": 0, "band_gap_eV": 3.3, "magnetic_order": "antiferromagnetic"}, "run_times": {"this_property": ["HSE06 single point with band energies (30 atoms, 25 k-points, bands at 4 k-points, spin-polarised): 26 s on 16 vCPUs (AMD EPYC)."]}}